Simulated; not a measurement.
{"formula": "BaLa2ZnO5", "space_group": "I4/mcm", "property": "point defect", "of": {"defect": "O vacancy", "site": ["O", "4c", 0, 0, 0]}, "method": {"name": "r²SCAN supercell at one k-point, searched from several starting structures in PBEsol, corrected for its size, and set against HSE06's band edges", "program": "VASP 6.6.1, with our DFT code for the band edges and the permittivity, and pydefect 0.10.1 for the correction", "known_error": "Seven anion vacancies' levels were 0.6 eV from measured ones on average; formation energies were 0.5 eV off for Schottky and Frenkel pairs, nearly all in halides, and a like calculation of neutral oxygen vacancies was 0.8 eV off."}, "notes": ["The remaining notes are on the crystal's structure and ground state.", "The gap in r²SCAN is typically 20 to 30% too narrow, by our tests."], "caution": "Some of these results are doubtful; see the notes after them.", "values": {"host_band_gap_eV": 4.65, "stable_charges": [2, 0], "further_charges_may_be_stable": true, "transition_levels": [{"charges": "+2/0", "above_valence_band_eV": 2.96, "below_conduction_band_eV": 1.7}], "formation_energy_with_fermi_level_at_valence_band_top_eV": {"+2": -4.13, "+1": -1.05, "0": 1.78}, "formation_energy_with_fermi_level_in_mid_gap_eV": 0.52, "growth_for_these_energies": {"favours_the_defect": "most", "chemical_potentials_from_elements_at_0_K_eV": {"O": -3.53}, "in_equilibrium_with": ["solid La₂O₃ from the Materials Project", "solid BaZn₁₃ from the Materials Project", "solid BaLa₂O₄ from the Materials Project"]}, "opposite_growth": {"chemical_potentials_from_elements_at_0_K_eV": {"O": -1.1}, "in_equilibrium_with": ["O₂ gas at 1000 K and 1 bar"], "adds_to_formation_energy_eV": 2.43}, "capture_of_a_carrier": {"charge_before": 0, "captures": "hole", "zero_phonon_line_eV": 2.83, "relaxation_energy_eV": 1.09, "mean_phonon_energy_meV": null, "huang_rhys_factor": null, "classical_barrier_to_nonradiative_capture_eV": null, "emission_peak_if_radiative_eV": 1.74, "emission_width_at_300_K_eV": 0.61}}, "structure": {"cell": {"a": 6.905, "c": 11.588}, "sites": [["Ba", "4a", 0, 0, 0.25], ["La", "8h", 0.1747, 0.6747, 0], ["Zn", "4b", 0, 0.5, 0.25], ["O", "4c", 0, 0, 0], ["O", "16l", 0.1452, 0.6452, 0.3661]], "relaxed_in": "r²SCAN", "starting_structure": "a measured one from the Crystallography Open Database"}, "ground_state": {"method": "r²SCAN", "program": "our DFT code", "energy_above_hull_meV_per_atom": 0, "magnetic_order": "none"}, "notes_on_the_results": {"notes": ["Charges from +2 to 0 were calculated, in a supercell of 72 atoms whose images lie 9.8 Å apart. There, at one mean-value k-point, away from Γ, VASP relaxed eight defect structures with PBEsol, and then, with r²SCAN, the best at each charge that the defect held. A relaxation stops, often at its first step in the second functional, once it is predicted to gain under 4 meV more in the first or 8 meV in the second, and that gain is counted. One that runs out of steps may have up to 50 meV left. The size correction (after Kumagai and Oba) uses a static permittivity of 25 to 34 by axis. Of two sites it is on the one that is lowest at a charge of +2, by 0.75 eV in PBEsol. Its other charges were started only there, and on another site its levels may differ.", "Aligned by the mean electrostatic potential, HSE06's valence-band top lies 0.75 eV below r²SCAN's, and its conduction-band bottom 0.29 eV above r²SCAN's, whose gap is 3.61 eV with the supercell's settings. Unless it is said below, a deep level stays put while those edges move, so its depth changes by that edge's shift.", "The level (+2/0) takes more than one electron at once (negative U), and there the charge +1 lies 0.12 eV higher.", "At a charge of +2, its 4 nearest La (at first 2.55 Å away) move about 0.15 Å outwards, its 2 nearest Ba (at first 2.90 Å away) move about 0.1 Å outwards, and its 8 nearest O (at first 3.07 Å away) move about 0.2 Å inwards. At a charge of 0, one O atom nearby moves 3.0 Å, into the empty site (so that the vacancy is then on that atom's site), and then has 4 La at 2.53 to 2.59 Å, 2 Ba at 2.87 to 2.99 Å and 4 O at 3.02 to 3.05 Å.", "At a charge of 0 the defect can capture a hole from the valence-band top, which frees 2.83 eV. The atoms then rearrange, by 12.4 amu^½ Å in mass-weighted distance, and give 1.09 eV to phonons, so the emission peaks at 1.74 eV. Of that relaxation, 0.28 eV is the correction for the cell's size, mostly for the ions' polarisation beyond it. The motion and its forces are only those within the cell. An atom moves by 1.5 Å or more, so that distance is too long if a like site lies nearer. By the forces that set off that motion, the phonons' mean energy is 41 meV, and so the Huang–Rhys factor is 27. That makes the band 0.50 eV wide at half its height in the cold, and 0.61 eV at 300 K. The two states' parabolas cross 0.69 eV up, which is the classical barrier to capture without light. Any error in HSE06's gap passes into these energies. This capture is at the level (+1/0), 2.83 eV above the valence-band top and 1.82 eV below the conduction-band bottom. That isn't among the levels above, since the state at a charge of +1 misses being stable by 0.12 eV where it comes nearest. In that state, with one unpaired electron and 80% of the atoms' spin on four La and two Ba, its 4 nearest La (at first 2.55 Å away) move about 0.1 Å outwards, its 2 nearest Ba (at first 2.90 Å away) move about 0.05 Å outwards, and its 8 nearest O (at first 3.07 Å away) move about 0.1 Å inwards. One pair of parabolas doesn't describe so long a move, so the phonons' energy, the Huang–Rhys factor and the barrier can't be trusted. The hole is taken from its band's edge, though by this method it first traps itself in this crystal, by 0.33 eV, which would lower the zero-phonon line by as much. In our tests in GaN, this method's emission peaks were 0.15 to 0.9 eV too low.", "Much of the conduction-band bottom lies on La, whose 4f levels r²SCAN misplaces, so the defect's levels are less sure than usual. No run was made at a negative charge, since the search stops where PBEsol shows no level of the defect's own for more electrons, so such a state isn't ruled out.", "O₂ is taken as no richer than at 1000 K and 1 bar, and all else is at 0 K. With the Fermi level less than 2.06 eV above the valence-band top its energy is below zero, so it would form until it had pushed the Fermi level back.", "At a charge of 0 the vacancy has moved from the site that is named to a neighbouring one, which may be of another kind. Only the nearest neighbours are listed, so longer bonds may be left out. HSE06 often makes so wide a gap too narrow, by a few tenths of an eV or, in the widest, by over 2 eV, so levels may lie further from one edge or both than is given, and one just inside the true gap may be missed. The edges' error also passes into the formation energies of charged states, and of those with a shallow or localised carrier."]}, "run_times": {"this_property": ["Our DFT code, r²SCAN single point (18 atoms, 32 k-points): 10 s on 4 vCPUs (AMD EPYC).", "Our DFT code, HSE06 single point with band energies (18 atoms, 16 k-points, bands at 1 k-point): 37 s on 16 vCPUs (AMD EPYC).", "Our DFT code, r²SCAN single point with band energies (18 atoms, 75 k-points, bands at 4 k-points): 11 s on 4 vCPUs (AMD EPYC).", "Our DFT code, r²SCAN DFPT Γ-point phonons, permittivity and Born charges with their ground state (18 atoms, 32 k-points, further k-points of its own for the field's response): 23 s on 16 vCPUs (AMD EPYC).", "pydefect, finite-size charge corrections, 10 runs: 2 to 5 s each on 4 vCPUs (AMD EPYC), summing to 31 s.", "Its runs, timed or not, include those on the perfect crystal, and any on an element, but not those behind its hull of competing phases."]}}